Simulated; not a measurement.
{"material": "Pm-3m ErMg(110) on Fm-3m InTe(110)", "family": "joints between two conductors", "design": {"substrate": "InTe", "film": "ErMg", "fit": 1}, "method": "One abrupt interface between two stoichiometric slabs in vacuum, at 0 K, with the film strained to the substrate. Indices are on the axes of each space group's standard setting. Each crystal was relaxed beforehand in r²SCAN+rVV10 in VASP. The learned potential PET-MAD ranked its faces and endings, and with D3 chose the arrangement, and but for magnetic metals and some other magnets set the film's thinning and inner displacements and each slab's far face, which DFT holds as they are. r²SCAN+rVV10 in our DFT code (PAW, 480 eV, dipole correction) relaxed up to 6 Å on each side of the interface, and the same atoms of each slab alone, for up to three pairs of endings. The values are those of the pair with the highest work of separation less the cost of its two cuts, which is the potential's less what the bare slabs gain in DFT.", "check_against_measurements": {"summary": "The works were compared with published values for 30 pairs. The 6 pairs of solid elements, whose values rest on estimated surface energies, were 0.27 J/m² off (root mean square), but the 24 of a metal on a carbide, nitride or boride, mostly measured as liquid drops and then raised by 28% (the median by which the solid metals' calculated surface energies exceed their liquids' measured surface tensions), were 1.3 J/m² too high on average, and their differences hardly beat predicting none (1.15 against 1.26 J/m²). The work functions of 41 faces, nearly all of elements, were 0.31 eV off, and 0.11 eV too low on average. Works between other compounds, and the distance, are unchecked. About a fifth of the library was added after this comparison: most of its magnets, ordered alloys and semimetals, every crystal of over 24 atoms, and those with Pr, Nd or a noble gas.", "properties": {"work of separation": {"bar": "missed, with an error in a change of 1.18 J/m², against a bar of 0.45 and 1.44 for predicting no change", "least_change_taken_as_resolved": "1.45 J/m²"}, "contact potential": {"bar": "missed, with an error in a change of 0.41 eV, against a bar of 0.30 and 0.82 for predicting no change", "least_change_taken_as_resolved": "0.45 eV"}}}, "known_limit": "Where our DFT code holds a lanthanide's 4f shell in the core, it uses pslibrary's PAW files with an added f projector. That projector was set by agreement with VASP, so a repeat in VASP isn't wholly independent.", "warnings": ["The 4f electrons of Er are held in the core, as for a trivalent atom, by pslibrary's PAW files with an added f projector that was set by agreement with VASP.", "Nothing tests how far the two crystals would react in time, or whether this interface could be grown. Other faces, endings or oxygen contents can give very different values."], "substrate": {"formula": "InTe", "space_group": "Fm-3m", "lattice_lengths_A": [6.197, 6.197, 6.197], "face": "(110)", "cells_in_the_ending": 1, "outer_planes_before_relaxing": "InTe, InTe at 2.2 Å", "on_the_relaxed_bare_face": "each element's outermost atom lies at a depth of 0.0 Å for In and 0.1 Å for Te", "bare_work_function_eV": 4.45}, "film": {"formula": "ErMg", "space_group": "Pm-3m", "lattice_lengths_A": [3.749, 3.749, 3.749], "face": "(110)", "cells_in_the_ending": 1, "outer_planes_before_relaxing": "ErMg, ErMg at 2.7 Å", "on_the_relaxed_bare_face": "each element's outermost atom lies at a depth of 0.0 Å for Mg and 0.3 Å for Er", "note": "The lattice lengths are the unstrained crystal's, and the bare levels the strained film's.", "bare_work_function_eV": 3.79}, "fit": "4 cells of ErMg(110) on 3 of InTe(110), with [001] along [1-1-2], in 81.5 Å² and 76 atoms; the film is strained by +1.2% and +1.2% in the plane and −0.5% along its normal", "values": {"work_of_separation_J_per_m2": 1.98, "shortest_distance_across_A": 2.92, "contact_potential_eV": -0.66}, "standard_errors": {}, "definitions": {"work_of_separation_J_per_m2": "The energy to part the interface into two relaxed slabs, with the film still strained.", "shortest_distance_across_A": "The shortest distance between an atom of the substrate and one of the film.", "contact_potential_eV": "The film's work function less the substrate's, on the bare faces that join."}, "search": ["the learned potential PET-MAD, with D3's dispersion, relaxed 32 placings, and has a work of separation of 1.86 J/m² for this one", "InTe ends, before relaxing and in one cell of its face, in InTe, InTe at 2.2 Å", "ErMg ends, before relaxing and in one cell of its face, in ErMg, ErMg at 2.7 Å", "the potential has no spin, and was given Y in place of Er"], "other_endings": [], "bonding": "shortest distance across 2.92 Å (Mg–Te, the film's atom first); contacts within 1.17 times their covalent radii and 0.7 Å of both atoms' shortest: Mg–Te 4.9 per nm² at 2.92–3.02 Å, Er–Te 7.4 per nm² at 2.95–3.20 Å, Er–In 7.4 per nm² at 3.08–3.49 Å, Mg–In 4.9 per nm² at 3.12–3.13 Å", "structure": {"cell_A": [[4.382, 6.197, 0.0], [-8.765, 6.197, 0.0], [0.0, 0.0, 38.4]], "symbols": "In Te In Te In Te In Te In Te In Te In Te In Te In Te In Te In Te In Te In Te In Te In Te In Te In Te In Te Er Mg Er Mg Er Mg Er Mg Er Mg Er Mg Er Mg Er Mg Er Mg Er Mg Er Mg Er Mg Er Mg Er Mg Er Mg Er Mg Er Mg Er Mg Er Mg Er Mg", "substrate_atoms": 36, "positions_from_the_learned_potential_A": [[-2.19, 9.28, 7.35], [-2.19, 6.19, 7.11], [-4.37, 6.19, 9.15], [-4.38, 9.28, 9.49], [-2.19, 9.29, 11.63], [-2.19, 6.2, 11.55], [-4.37, 6.17, 13.68], [-4.38, 9.29, 13.78], [-2.24, 9.33, 15.93], [-2.2, 6.24, 16.07], [-4.33, 6.14, 18.12], [-4.37, 9.29, 18.47], [-6.57, 9.28, 7.35], [-6.57, 6.19, 7.11], [-4.37, 12.39, 9.15], [-0.0, 3.09, 9.49], [-6.57, 9.29, 11.63], [-6.58, 6.2, 11.55], [4.37, 6.21, 13.69], [0.01, 3.1, 13.85], [-6.52, 9.27, 15.94], [-6.57, 6.2, 16.16], [-0.04, 0.05, 18.13], [0.2, 3.15, 18.32], [-2.19, 3.09, 7.35], [2.19, 6.19, 7.11], [0.01, 6.19, 9.15], [-0.0, 9.28, 9.49], [-2.19, 3.1, 11.63], [2.19, 6.2, 11.55], [0.0, 6.19, 13.66], [-0.01, 9.28, 13.84], [-2.19, 3.1, 16.05], [2.19, 6.16, 16.1], [-0.02, 6.19, 18.15], [-0.19, 9.24, 18.31], [-4.36, 4.63, 31.12], [-1.07, 4.64, 31.29], [-2.17, 3.09, 28.62], [-3.26, 6.19, 28.53], [-4.37, 4.64, 25.89], [-1.08, 4.64, 25.89], [-2.18, 3.09, 23.29], [-3.2, 6.31, 23.23], [-4.3, 4.61, 20.83], [-1.09, 4.64, 20.61], [0.03, 1.54, 31.12], [-5.45, 7.73, 31.29], [-6.55, 6.19, 28.62], [1.12, 3.09, 28.53], [0.02, 1.54, 25.89], [-5.46, 7.74, 25.89], [-6.56, 6.19, 23.27], [1.19, 3.22, 23.19], [-0.06, 1.58, 20.84], [-5.56, 7.56, 20.58], [-2.17, 7.73, 31.12], [1.13, 7.73, 31.29], [0.02, 6.19, 28.62], [-1.07, 9.29, 28.53], [-2.18, 7.74, 25.89], [1.11, 7.74, 25.89], [0.02, 6.2, 23.19], [-1.15, 9.17, 23.19], [-2.23, 7.76, 20.26], [1.13, 7.75, 20.6], [2.22, 4.63, 31.12], [-3.26, 10.83, 31.29], [-4.36, 9.28, 28.62], [3.31, 6.19, 28.53], [2.21, 4.64, 25.89], [-3.27, 10.84, 25.89], [-4.37, 9.28, 23.18], [3.24, 6.05, 23.22], [2.25, 4.62, 20.24], [-3.18, 11.02, 20.59]], "relaxed_positions_A": [[-2.19, 9.28, 7.35], [-2.19, 6.19, 7.11], [-4.37, 6.19, 9.15], [-4.38, 9.28, 9.49], [-2.19, 9.29, 11.63], [-2.19, 6.2, 11.55], [-4.37, 6.18, 13.66], [-4.38, 9.3, 13.83], [-2.22, 9.33, 15.92], [-2.21, 6.23, 16.11], [-4.28, 6.14, 18.15], [-4.37, 9.29, 18.56], [-6.57, 9.28, 7.35], [-6.57, 6.19, 7.11], [-4.37, 12.39, 9.15], [-0.0, 3.09, 9.49], [-6.57, 9.29, 11.63], [-6.58, 6.2, 11.55], [4.36, 6.21, 13.66], [-0.01, 3.09, 13.9], [-6.54, 9.26, 15.92], [-6.57, 6.2, 16.22], [-0.09, 0.05, 18.15], [0.27, 3.15, 18.37], [-2.19, 3.09, 7.35], [2.19, 6.19, 7.11], [0.01, 6.19, 9.15], [-0.0, 9.28, 9.49], [-2.19, 3.1, 11.63], [2.19, 6.2, 11.55], [0.0, 6.2, 13.63], [0.01, 9.3, 13.89], [-2.19, 3.09, 16.09], [2.2, 6.16, 16.12], [-0.01, 6.19, 18.16], [-0.26, 9.23, 18.36], [-4.36, 4.63, 31.07], [-1.07, 4.64, 31.24], [-2.17, 3.09, 28.56], [-3.27, 6.19, 28.47], [-4.37, 4.64, 25.84], [-1.08, 4.64, 25.84], [-2.18, 3.09, 23.24], [-3.22, 6.3, 23.21], [-4.32, 4.62, 20.83], [-1.13, 4.61, 20.61], [0.02, 1.53, 31.07], [-5.45, 7.73, 31.24], [-6.56, 6.19, 28.56], [1.12, 3.09, 28.47], [0.01, 1.54, 25.84], [-5.46, 7.74, 25.84], [-6.56, 6.19, 23.25], [1.18, 3.2, 23.19], [-0.04, 1.56, 20.84], [-5.58, 7.57, 20.6], [-2.17, 7.73, 31.07], [1.12, 7.73, 31.24], [0.02, 6.19, 28.56], [-1.07, 9.29, 28.47], [-2.18, 7.74, 25.84], [1.11, 7.74, 25.84], [0.02, 6.19, 23.19], [-1.15, 9.18, 23.19], [-2.22, 7.74, 20.34], [1.15, 7.78, 20.61], [2.21, 4.63, 31.07], [-3.26, 10.83, 31.24], [-4.36, 9.28, 28.56], [3.31, 6.19, 28.47], [2.21, 4.64, 25.84], [-3.27, 10.84, 25.84], [-4.37, 9.29, 23.17], [3.25, 6.08, 23.21], [2.24, 4.64, 20.34], [-3.17, 11.01, 20.6]], "largest_force_eV_per_A": 0.021}, "run_times": ["structure search with the learned potential PET-MAD and D3 (76 atoms): 86 s on 16 vCPUs (Intel Xeon).", "r²SCAN+rVV10 relaxation of a slab in our DFT code, 3 runs (36 to 76 atoms): 44 to 389 s each on 16 vCPUs (Intel Xeon).", "r²SCAN+rVV10 single point of a slab in our DFT code, 3 runs (36 to 76 atoms): 71 to 286 s each on 16 vCPUs (Intel Xeon)."]}